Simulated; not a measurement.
{"formula": "BaTiO3", "space_group": "P4mm", "property": "relaxed structure and ground state", "method": {"name": "PBEsol", "program": "VASP 6.6.1", "in_general": "The crystal is relaxed with density functional theory in VASP, a plane-wave PAW code, using PBEsol, a GGA functional, with spin. DFT starts from a learned potential's guess (PET-MAD or PET-OMat) where that lies near the starting structure, and from the starting structure too where the guess goes far. A few collinear magnetic orders are tried wherever a moment survives, and the relaxation keeps the starting symmetry unless such an order lowers it. All this is at 0 K, for perfectly ordered crystals, without zero-point energy, spin–orbit coupling, a Hubbard U or long-range dispersion forces. VASP gives the energies, forces and stresses, and our own optimiser moves the atoms and the cell, with the stress corrected for the finite cutoff."}, "values": {"volume_Å3_per_atom": 12.66, "density_g_per_cm3": 6.12, "formation_energy_eV_per_atom": -3.229, "band_gap_eV": 1.84, "least_direct_gap_eV": 2.22, "magnetic_order": "none"}, "structure": {"cell": {"a": 3.956, "c": 4.046}, "sites": [["Ba", "1a", 0, 0, 0], ["Ti", "1b", 0.5, 0.5, 0.4846], ["O", "1b", 0.5, 0.5, 0.0303], ["O", "2c", 0.5, 0, 0.5194]], "relaxed_in": "PBEsol", "starting_structure": "a measured one from the Crystallography Open Database", "before_relaxation": {"space_group": "P4mm", "cell": {"a": 3.99, "c": 4.023}, "sites": [["Ba", "1a", 0, 0, 0], ["Ti", "1b", 0.5, 0.5, 0.478], ["O", "1b", 0.5, 0.5, 0.021], ["O", "2c", 0.5, 0, 0.512]]}}, "measured": ["Measured at 298 K: a = 3.990 Å and c = 4.023 Å (Aimi et al., Journal of the Ceramic Society of Japan, 2020; COD 1559964). The relaxed volume is 1.1% smaller. In the measured cell, the relaxed fractional coordinates put every atom within 0.03 Å of its measured place."], "notes_on_the_results": {"notes": ["Relaxed BaTiO₃: space group P4mm, 5 atoms in the primitive cell, 12.66 Å³ per atom, 6.12 g/cm³", "Neighbours: Ba has 12 O (4 at 2.77, 4 at 2.80 and 4 at 2.89 Å) [BaO₁₂ cuboctahedron]. Ti has 6 O (1 at 1.84, 4 at 1.98 and 1 at 2.21 Å) [TiO₆ octahedron, uneven bonds, angles 86 to 94°]. O1 has 2 Ti at 1.84 and 2.21 Å (180° apart) and 4 Ba at 2.80 Å. O2 has 2 Ti at 1.98 Å (172° apart) and 4 Ba (2 at 2.77 and 2 at 2.89 Å). The shortest Ba–Ti distance is 3.42 Å, Ba–Ba 3.96 Å and Ti–Ti 3.96 Å.", "Formation energy: −3.229 eV per atom, from bcc Ba (space group Im-3m), ω-Ti (space group P6/mmm; PBEsol puts this form 14 meV per atom lower than hcp Ti) and O₂ molecules.", "Magnetism: no moments survive from a start with parallel spins.", "Band gap (PBEsol): 1.84 eV, indirect, from A to Γ. The least direct gap is 2.22 eV, at Γ."]}, "run_times": {"this_calculation": ["VASP, PBEsol single point (5 atoms, 5×5×5 k-mesh, spin-polarised, light settings): 13 s on 16 vCPUs (Intel Xeon).", "The learned potential PET-OMat, finite-difference Hessian to precondition DFT's relaxation, 3 runs (5 atoms): 7 to 9 s each on 4 vCPUs (AMD EPYC), summing to 25 s.", "VASP, PBEsol relaxation, 3 runs (5 atoms, 3 steps): from 14 s (5×5×5 k-mesh) to 18 s (320 k-points) on 16 vCPUs (AMD EPYC), summing to 47 s.", "VASP, PBEsol single point with band energies (5 atoms, 128 k-points, bands at 141 k-points): 15 s on 16 vCPUs (AMD EPYC).", "Together these used 22 vCPU-minutes."]}}